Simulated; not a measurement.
{"formula": "Al(HPO4)(H2PO4)·H2O", "space_group": "P2_1/c", "property": "band gap under pressure", "method": {"name": "r²SCAN+rVV10, from cells of slightly less and more volume with the shape and atoms relaxed, at 0 K", "program": "dft", "known_error": "In our tests of r²SCAN on nine mostly stiff crystals without moments, the gap's dE/d ln V was on average 1.0 eV from the measured one and its dE/dP 7 meV per GPa, though a soft crystal's error per GPa can be many times that."}, "notes": ["Its molecules, chains or layers are only weakly bound to one another, so the modulus, and any slope per GPa, is rough.", "The remaining notes are on the crystal's structure and ground state.", "The gap in r²SCAN+rVV10 is typically 20 to 30% too narrow, by our tests."], "values": {"gap_slope_with_pressure_meV_per_GPa": 105, "gap_slope_with_log_volume_eV": -5.24, "least_direct_gap_slope_with_log_volume_eV": -5.0, "hydrostatic_bulk_modulus_GPa": 50.1}, "structure": {"cell": {"a": 7.753, "b": 9.117, "c": 9.281, "beta": 111.02}, "sites": [["Al", "4e", 0.1299, 0.2167, 0.435], ["H", "4e", 0.1187, 0.0902, 0.1365], ["H", "4e", 0.2326, 0.6144, 0.2389], ["H", "4e", 0.2585, 0.0371, 0.0632], ["H", "4e", 0.373, 0.7023, 0.5787], ["H", "4e", 0.442, 0.6445, 0.9283], ["P", "4e", 0.1331, 0.6193, 0.8667], ["P", "4e", 0.3785, 0.1023, 0.7668], ["O", "4e", 0.0306, 0.6518, 0.9732], ["O", "4e", 0.0818, 0.7184, 0.7265], ["O", "4e", 0.117, 0.0422, 0.3203], ["O", "4e", 0.1537, 0.103, 0.0454], ["O", "4e", 0.2844, 0.2016, 0.8439], ["O", "4e", 0.3498, 0.5641, 0.2932], ["O", "4e", 0.3425, 0.6564, 0.9702], ["O", "4e", 0.3395, 0.1378, 0.5982], ["O", "4e", 0.4065, 0.6134, 0.6463]], "relaxed_in": "r²SCAN+rVV10", "starting_structure": "a calculated one from the Materials Project"}, "ground_state": {"method": "r²SCAN+rVV10", "program": "dft", "energy_above_hull_meV_per_atom": 0, "band_gap_eV": 6.41, "magnetic_order": "none"}, "notes_on_the_results": {"notes": ["With 2% less and more volume (steps of 0.02 in ln V), and the shape and atoms relaxed, the pressure changes by +1.07 and −0.93 GPa, which is a bulk modulus of 50.1 GPa. Each 1% of volume changes a by 0.47%, b by 0.29% and c by 0.15%, and the angles too.", "The r²SCAN+rVV10 gap changes by +106 meV when squeezed and by −103 meV when stretched, so dE/d ln V is −5.24 eV and dE/dP is 104.5 meV per GPa.", "The least direct gap changes by +98 meV when squeezed and by −102 meV when stretched, so its dE/d ln V is −5.00 eV and its dE/dP is 99.8 meV per GPa."]}, "run_times": {"this_property": ["r²SCAN+rVV10 relaxation in a fixed cell, 9 runs (68 atoms, 72 k-points): from 40 s (5 steps) to 2.4 min (9 steps) on 16 vCPUs, summing to 14 min.", "r²SCAN+rVV10 single point with band energies, 3 runs (68 atoms, 20 k-points, bands at 49 k-points): 51 to 69 s each on 16 vCPUs (Intel Xeon), summing to 3.0 min.", "Together these used 4.6 vCPU-hours."]}}